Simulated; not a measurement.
{"formula": "NiPt4CuGa2", "space_group": "P4/mmm", "property": "orbital make-up of the electronic states", "method": {"name": "r²SCAN, with Löwdin's projections of the states", "program": "our DFT code", "known_error": "In our tests on 61 crystals, our DFT code and VASP agreed within 0.05 eV on a centre and 1 point on a share nine times in ten, but another choice of orbitals often changes a share by 10 to 60% of itself, and typically moves a centre by 0.1 eV, or by 0.3 for an early metal's d and 0.7 for a metal's p."}, "notes": ["Our DFT code projects the states on free atoms' orbitals, made orthogonal by Löwdin's method, and our own script averages over energy, so counts and shares are approximate.", "A shell's centre is the mean energy of the middle 80% of its filled states, over all its element's atoms, and its marks are the means around their 10% and 90% points. Its count includes its share of the bonds, so a formally empty shell has one too.", "Energies are from the Fermi level, and states are counted down to −12 eV, or −17 for Ga 4s and Ga 4p. A shell may have gaps between its marks, so its centre is a mean and needn't be a level. Weight in a distant band can pull a mark far out, and the centre too.", "Densities of states are of both spins, and are converged to about 5%, except beside narrow peaks and in dips. Those at the Fermi level are averaged over about 0.1 eV, so beside a steep edge they take in its tail.", "The rest of the states lies in shells that aren't named, such as most elements' outer s, or in no orbital, as between the atoms. Most metals' empty p shells aren't projected on, so their neighbours' counts and shares take in part of that weight.", "These states are calculated without spin–orbit coupling, which would split Pt 5d.", "The remaining notes are on the crystal's structure and ground state.", "r²SCAN can give a metal moments that are too large, or that the real one lacks, and can choose the wrong order."], "values": {"filled_shells": {"Ni 3d": {"electrons_per_atom": 8.8, "centre_eV": -1.82, "lower_mark_eV": -4.2, "upper_mark_eV": -0.6}, "Pt 5d": {"electrons_per_atom": 9.1, "centre_eV": -3.65, "lower_mark_eV": -5.9, "upper_mark_eV": -1.3}, "Cu 3d": {"electrons_per_atom": 9.7, "centre_eV": -2.64, "lower_mark_eV": -4.6, "upper_mark_eV": -1.3}, "Ga 4s": {"electrons_per_atom": 1.2, "centre_eV": -7.88, "lower_mark_eV": -10.0, "upper_mark_eV": -2.4}, "Ga 4p": {"electrons_per_atom": 2.4, "centre_eV": -4.8, "lower_mark_eV": -7.6, "upper_mark_eV": -1.2}}, "states_at_the_fermi_level_per_eV_per_atom": 0.45, "mean_states_per_eV_per_atom_in_ranges_from_the_fermi_level": {"−1.5 to 0 eV": 1.0, "−0.3 to 0 eV": 0.42, "0 to 0.3 eV": 0.44, "0 to 1.5 eV": 0.35}, "shares_at_the_fermi_level_percent": {"Ni 3d": 37, "Pt 5d": 34, "Ga 4p": 13, "Cu 3d": 3, "Ga 4s": 2, "the rest": 10}, "states_at_the_fermi_level_per_eV_per_atom_of_its_element": {"Ni 3d": 1.35, "Pt 5d": 0.31, "Cu 3d": 0.1, "Ga 4s": 0.044, "Ga 4p": 0.23}}, "structure": {"cell": {"a": 4.44, "c": 5.635}, "sites": [["Ni", "1a", 0, 0, 0], ["Pt", "4i", 0, 0.5, 0.2472], ["Cu", "1d", 0.5, 0.5, 0.5], ["Ga", "1b", 0, 0, 0.5], ["Ga", "1c", 0.5, 0.5, 0]], "relaxed_in": "r²SCAN", "starting_structure": "a calculated one from the Open Quantum Materials Database"}, "ground_state": {"method": "r²SCAN", "program": "our DFT code", "energy_above_hull_meV_per_atom": 46, "magnetic_order": "antiferromagnetic"}, "notes_on_the_results": {"notes": ["Within 1.5 eV of the Fermi level the density of states, per eV and atom and averaged over about 0.1 eV, is highest (2.05) at −1.45 eV. It stays above half of that from −1.73 to −0.93 eV, which reaches beyond those 1.5 eV. Within 1.5 eV of the Fermi level it is lowest (0.30) at +1.00 eV."]}, "run_times": {"this_property": ["Our DFT code, r²SCAN single point with density of states (16 atoms, 256 k-points, 1,350-point k-mesh for the density of states, spin-polarised): 52 s on 16 vCPUs (AMD EPYC)."]}}